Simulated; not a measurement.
{"material": "amorphous SiO₂/largely crystalline HfO₂ with an oxide layer of 50% W and 50% Yb, at 10.9×10¹⁴ cations/cm²", "family": "thinner and thicker dipole layers between amorphous silica and largely crystalline hafnia", "design": {"dopant": "Yb", "codopant": "W", "share": 50, "cations": 12}, "added_cations_1e14_per_cm2": {"W": 5.44, "Yb": 5.44}, "method": "Learned potentials made this structure. NEP89 quenched the two films, and PET-MAD relaxed them, and then, with every mass set to 25 u, melted the middle of the stack at 5000 K, held it at 3200 K for 4.5 ps, cooled it to 1400 K in 9 ps and then to 100 K, and relaxed it. r²SCAN in VASP at 420 eV (PAW, Γ point, dipole correction) then relaxed it for up to 12 steps, towards 0.12 eV/Å. Atoms tagged 0 stayed where the potentials put them, and those tagged 2 moved as one body. A threshold shift is the vacuum step of a blank, which is the same stack with a layer of HfO₂, less this stack's. The learned potential is poor for open 4f shells, so it melted Lu in place of Yb, and only the DFT relaxation tells the two apart. There Yb is trivalent, with its 4f electrons held in the core, so their levels are left out of the gap. Our DFT code has no PAW file of Eu, Gd or Yb with 4f in the core, so VASP calculated these cells. The undoped ones are our DFT code's. The blank's layer has as many cations as this one. What HSE06 adds to the blank is taken from a blank with eight. No cell was tested for whether bonds still join the silica to the hafnia.", "check_against_measurements": "At this dose the method failed its check. With La, Al and Y, mean shifts from the blank were 0.37 V off, where predicting no shift gives 0.29, though the three came out in the measured order. From the stack with no layer, which wasn't the check's zero, they were 0.20 V off. The measured values were interpolated or scaled from other doses, and the other elements and quantities are unchecked at this one. No measured shift was compared for W. No measured shift was compared for Yb.", "limits": "There is no silicon channel, gate metal or fixed charge, and the layer was put at the interface by hand. The potentials have no explicit long-range electrostatics. PET-MAD's energies favour large dipoles more than r²SCAN's do, so it probably exaggerates differences between layers. The slab's free faces can set its gap. The melt's height is fixed by an assumed volume for each oxide, which the added thickness mostly repeats.", "note": "This is one small glass. Its step scatters from glass to glass by 0.6 to 1.2 V, depending on the layer, so only the mean of many is a prediction. A state's shares are of its weight inside VASP's PAW spheres, and another division would give other shares.", "zero_of_the_shifts": "The blank only adds HfO₂ to HfO₂, which should shift nothing, yet its vacuum step lies 0.41 ± 0.05 V from that of the stack with no layer, for an unknown cause. So the zero of these shifts is unsure by about that much, and those from the blank were mostly more negative than the measured ones. This layer's mean shift is negative from the blank and positive from the stack with no layer, so the calculation doesn't show which way it moves a threshold.", "threshold_shift_of_all_cells_V": {"mean": -0.281, "standard_error": 0.092, "cells": 128, "mean_from_the_stack_with_no_layer": 0.129}, "r2SCAN": {"vacuum_step_hafnia_less_silica_eV": -1.85, "slab_gap_eV": 3.2, "highest_filled_state_shares": {"Si": 0.0, "O": 0.94, "Hf": 0.04, "Yb": 0.01, "W": 0.01}, "lowest_empty_state_shares": {"Si": 0.01, "O": 0.23, "Hf": 0.0, "Yb": 0.03, "W": 0.73}, "threshold_shift_V": -0.711, "largest_force_left_eV_per_angstrom": 0.421, "dopants": {"W": {"effective_coordination_number": 4.52, "oxygen_bond_angstrom": 1.84, "share_of_its_oxygens_on_Si": 0.14, "share_of_its_oxygens_on_Hf": 0.32}, "Yb": {"effective_coordination_number": 6.06, "oxygen_bond_angstrom": 2.24, "share_of_its_oxygens_on_Si": 0.18, "share_of_its_oxygens_on_Hf": 0.42}}, "Si_O_Si_bridges": 44, "oxygens_on_one_Si": 8, "O_O_bonds": 0}, "structure_from_the_learned_potentials": {"cell_angstrom": [10.5, 10.5, 32.0], "elements": "Si O O O O O Si Si Si O O Si O O O O Si O Si O O Si Si O O O Si O O Si O O Si Si O Si O Si O O Si Si Si O O O O O Si O O O O O O O O O Si O O O Si O Si O Si O O O Si O Hf Hf Hf O O O O O O O O O O O O Hf Hf Hf O O Hf Hf Hf O Hf Hf O Hf Hf O O O O O Hf O O O Hf Hf O Hf O O O Hf O Hf O O O O O O O O Hf O O O O O O Hf Hf Hf O Hf O O O O O Yb O O O O Yb O O O O O O Yb O Yb W W O W O O Yb Yb O W O O O W O O O O O O O O W", "tags": "111000101110100101011000000101000111100011001001010100101011011010010101222211222112211111121122212121211122111121112212211112222212212122211122111111111111111111111111111111111111111", "positions_angstrom": [[1.246, 7.066, 12.736], [8.875, 4.921, 10.075], [5.811, 1.085, 10.582], [1.648, 9.165, 5.862], [3.771, 7.743, 5.484], [7.476, 1.032, 6.125], [2.998, 3.364, 13.469], [8.667, 5.42, 8.538], [1.122, 5.069, 15.016], [9.432, 0.095, 12.529], [2.607, 4.001, 12.037], [5.131, 8.196, 6.271], [7.953, 10.394, 10.31], [7.151, 5.95, 8.418], [3.136, 3.356, 7.428], [5.214, 8.018, 12.619], [9.757, 3.975, 6.516], [0.071, 5.955, 18.11], [4.71, 3.02, 7.4], [3.463, 1.77, 13.331], [1.796, 4.326, 9.606], [0.182, 9.459, 6.478], [2.316, 7.725, 6.181], [6.136, 0.165, 8.148], [9.752, 8.157, 6.141], [8.655, 4.036, 7.705], [6.038, 0.501, 6.588], [1.56, 0.4, 12.394], [9.465, 2.635, 5.711], [1.38, 4.578, 11.156], [4.958, 1.707, 6.462], [1.26, 6.576, 5.761], [10.224, 6.617, 6.326], [3.04, 0.842, 12.043], [1.719, 3.646, 14.411], [4.893, 2.371, 10.479], [6.081, 5.787, 13.823], [5.891, 5.716, 7.43], [1.317, 1.88, 8.729], [0.708, 3.971, 7.233], [6.446, 10.39, 9.713], [4.587, 8.57, 11.246], [0.189, 0.71, 8.888], [9.818, 6.382, 7.897], [7.879, 4.379, 12.399], [0.458, 9.828, 8.054], [9.933, 0.17, 5.762], [5.392, 3.468, 11.6], [9.016, 1.282, 6.479], [0.033, 3.785, 11.631], [6.062, 6.858, 6.256], [0.19, 0.084, 10.354], [9.345, 1.273, 8.099], [4.539, 5.926, 8.321], [3.649, 7.701, 10.205], [2.402, 7.455, 7.791], [0.498, 8.47, 12.268], [9.585, 5.311, 5.588], [0.29, 10.037, 11.884], [2.719, 7.299, 13.271], [4.741, 8.423, 7.842], [3.952, 9.99, 11.945], [8.161, 0.737, 11.729], [5.104, 2.772, 8.944], [8.951, 3.817, 11.278], [5.697, 9.625, 5.765], [1.774, 3.389, 8.298], [1.185, 6.156, 11.374], [5.662, 4.224, 6.83], [7.949, 8.215, 21.063], [3.788, 7.325, 8.598], [3.381, 1.785, 10.758], [4.383, 4.538, 26.076], [7.883, 9.79, 26.094], [6.133, 1.873, 24.979], [7.883, 0.758, 24.702], [2.586, 7.411, 22.84], [6.072, 0.237, 20.046], [6.134, 8.496, 26.463], [4.384, 3.285, 24.491], [7.887, 8.539, 24.509], [0.406, 6.671, 20.873], [6.159, 7.247, 22.853], [6.131, 5.685, 26.508], [6.13, 0.439, 26.515], [3.329, 9.916, 21.872], [5.813, 9.877, 22.561], [4.411, 8.303, 22.382], [5.237, 7.345, 18.667], [7.543, 6.296, 21.618], [6.27, 4.63, 22.176], [4.383, 0.757, 24.694], [3.511, 5.059, 17.37], [2.726, 2.856, 20.022], [4.382, 9.792, 26.091], [0.882, 0.759, 24.695], [0.883, 4.539, 26.081], [7.765, 3.028, 22.262], [4.385, 8.537, 24.507], [4.708, 0.905, 21.67], [7.881, 4.537, 26.079], [2.342, 3.683, 18.292], [2.633, 0.442, 26.512], [5.089, 3.967, 17.134], [6.003, 2.116, 22.853], [10.343, 3.92, 19.573], [2.634, 7.128, 24.988], [9.629, 3.246, 26.454], [8.839, 4.736, 21.88], [9.679, 2.295, 22.712], [4.368, 3.847, 22.447], [0.653, 8.178, 22.401], [9.636, 8.498, 26.464], [10.23, 0.724, 21.329], [9.872, 9.815, 22.73], [1.104, 2.135, 20.952], [7.884, 6.013, 24.696], [9.632, 1.876, 24.983], [4.392, 8.151, 20.351], [9.634, 7.129, 24.989], [2.635, 5.686, 26.509], [6.754, 6.157, 19.78], [9.472, 0.78, 19.495], [8.078, 0.718, 21.514], [3.337, 2.062, 22.633], [2.634, 3.246, 26.447], [0.878, 3.286, 24.497], [9.634, 0.441, 26.516], [2.633, 1.875, 24.977], [7.882, 3.286, 24.494], [6.976, 0.569, 12.799], [9.633, 5.686, 26.509], [0.884, 6.01, 24.695], [3.516, 0.978, 19.902], [0.883, 8.536, 24.507], [7.805, 9.397, 22.538], [0.883, 9.792, 26.09], [6.134, 7.128, 24.987], [6.132, 3.244, 26.448], [2.868, 9.576, 19.768], [9.518, 7.19, 22.943], [4.047, 9.248, 17.973], [4.384, 6.011, 24.69], [2.633, 8.498, 26.461], [8.208, 4.293, 17.844], [10.255, 0.026, 17.442], [6.537, 8.3, 14.995], [5.771, 9.032, 10.246], [4.577, 6.775, 16.829], [9.041, 9.261, 15.964], [5.618, 9.867, 13.752], [1.806, 10.386, 18.207], [4.363, 5.558, 19.113], [6.404, 0.217, 15.721], [2.611, 4.367, 21.526], [2.163, 7.647, 18.826], [6.603, 2.095, 18.159], [0.385, 4.058, 21.786], [0.985, 9.412, 20.754], [5.701, 2.198, 16.246], [3.015, 10.14, 16.578], [9.925, 3.955, 17.815], [7.585, 2.802, 20.244], [6.209, 4.163, 13.225], [2.423, 5.749, 15.738], [0.002, 4.57, 16.074], [4.293, 7.028, 14.606], [6.188, 4.135, 19.104], [10.025, 2.231, 17.347], [7.328, 9.211, 16.352], [3.742, 1.248, 16.386], [7.863, 10.476, 17.905], [4.325, 4.074, 14.036], [7.515, 1.032, 19.405], [0.51, 6.103, 13.896], [6.889, 8.098, 17.705], [1.39, 10.152, 15.837], [8.491, 2.266, 11.171], [3.895, 9.201, 15.233], [9.959, 8.629, 18.574], [4.751, 3.031, 20.6], [6.719, 3.103, 14.541], [0.46, 7.301, 19.154]]}, "structure_after_r2SCAN": {"cell_angstrom": [10.5, 10.5, 32.0], "elements": "Si O O O O O Si Si Si O O Si O O O O Si O Si O O Si Si O O O Si O O Si O O Si Si O Si O Si O O Si Si Si O O O O O Si O O O O O O O O O Si O O O Si O Si O Si O O O Si O Hf Hf Hf O O O O O O O O O O O O Hf Hf Hf O O Hf Hf Hf O Hf Hf O Hf Hf O O O O O Hf O O O Hf Hf O Hf O O O Hf O Hf O O O O O O O O Hf O O O O O O Hf Hf Hf O Hf O O O O O Yb O O O O Yb O O O O O O Yb O Yb W W O W O O Yb Yb O W O O O W O O O O O O O O W", "tags": "111000101110100101011000000101000111100011001001010100101011011010010101222211222112211111121122212121211122111121112212211112222212212122211122111111111111111111111111111111111111111", "positions_angstrom": [[1.397, 7.228, 12.55], [9.019, 4.996, 10.048], [5.626, 1.039, 10.618], [1.648, 9.165, 5.862], [3.771, 7.743, 5.484], [7.476, 1.032, 6.125], [3.161, 3.334, 13.494], [8.667, 5.42, 8.538], [1.417, 5.283, 14.86], [9.365, 0.174, 12.528], [2.772, 4.135, 12.122], [5.131, 8.196, 6.271], [7.886, 10.569, 10.341], [7.151, 5.95, 8.418], [3.136, 3.356, 7.428], [5.307, 8.4, 12.628], [9.757, 3.975, 6.516], [0.215, 6.535, 17.961], [4.71, 3.02, 7.4], [3.474, 1.714, 13.236], [1.883, 4.294, 9.625], [0.182, 9.459, 6.478], [2.316, 7.725, 6.181], [6.136, 0.165, 8.148], [9.752, 8.157, 6.141], [8.655, 4.036, 7.705], [6.038, 0.501, 6.588], [1.44, 0.556, 12.359], [9.465, 2.635, 5.711], [1.552, 4.666, 11.169], [4.958, 1.707, 6.462], [1.26, 6.576, 5.761], [10.224, 6.617, 6.326], [2.921, 0.9, 11.918], [1.94, 3.753, 14.464], [4.85, 2.419, 10.475], [5.859, 5.94, 13.542], [5.891, 5.716, 7.43], [1.317, 1.88, 8.729], [0.708, 3.971, 7.233], [6.393, 10.429, 9.723], [4.553, 8.641, 11.21], [0.189, 0.71, 8.888], [9.818, 6.382, 7.897], [7.991, 4.566, 12.315], [0.458, 9.828, 8.054], [9.933, 0.17, 5.762], [5.461, 3.511, 11.543], [9.016, 1.282, 6.479], [0.178, 3.948, 11.696], [6.062, 6.858, 6.256], [0.115, 0.093, 10.34], [9.345, 1.273, 8.099], [4.539, 5.926, 8.321], [3.681, 7.68, 10.2], [2.402, 7.455, 7.791], [0.468, 8.549, 12.184], [9.585, 5.311, 5.588], [0.219, 10.113, 11.879], [2.863, 7.64, 13.012], [4.741, 8.423, 7.842], [3.738, 10.029, 11.68], [8.192, 0.957, 11.707], [5.104, 2.772, 8.944], [9.112, 3.955, 11.28], [5.697, 9.625, 5.765], [1.774, 3.389, 8.298], [1.404, 6.268, 11.224], [5.662, 4.224, 6.83], [8.056, 8.871, 20.808], [3.788, 7.325, 8.598], [3.288, 1.947, 10.72], [4.485, 5.216, 25.788], [7.985, 10.469, 25.806], [6.234, 2.552, 24.691], [7.985, 1.437, 24.414], [2.692, 8.108, 22.586], [6.145, 0.86, 19.79], [6.236, 9.174, 26.175], [4.486, 3.963, 24.203], [7.988, 9.218, 24.221], [0.496, 7.352, 20.665], [6.271, 7.922, 22.58], [6.232, 6.363, 26.221], [6.231, 1.118, 26.227], [3.461, 10.581, 21.59], [5.914, 10.552, 22.309], [4.527, 8.992, 22.126], [5.366, 7.929, 18.488], [7.683, 6.947, 21.382], [6.394, 5.291, 21.925], [4.485, 1.436, 24.406], [3.649, 5.64, 17.255], [2.786, 3.476, 19.847], [4.484, 10.47, 25.803], [0.984, 1.437, 24.407], [0.984, 5.218, 25.793], [7.868, 3.699, 21.996], [4.487, 9.216, 24.22], [4.825, 1.572, 21.394], [7.983, 5.216, 25.792], [2.395, 4.312, 18.113], [2.734, 1.12, 26.224], [5.184, 4.533, 16.993], [6.108, 2.792, 22.585], [10.598, 4.489, 19.505], [2.736, 7.806, 24.7], [9.731, 3.924, 26.166], [8.968, 5.38, 21.674], [9.748, 2.918, 22.484], [4.503, 4.498, 22.178], [0.753, 8.848, 22.134], [9.738, 9.176, 26.177], [10.328, 1.343, 21.076], [9.961, 10.455, 22.469], [1.243, 2.712, 20.854], [7.985, 6.692, 24.408], [9.734, 2.555, 24.695], [4.502, 8.781, 20.125], [9.736, 7.807, 24.701], [2.736, 6.365, 26.221], [6.912, 6.772, 19.567], [9.58, 1.362, 19.252], [8.177, 1.344, 21.243], [3.463, 2.717, 22.364], [2.736, 3.924, 26.159], [0.98, 3.964, 24.209], [9.736, 1.119, 26.228], [2.735, 2.553, 24.69], [7.984, 3.964, 24.206], [7.007, 1.066, 12.766], [9.734, 6.364, 26.221], [0.986, 6.689, 24.407], [3.584, 1.639, 19.64], [0.985, 9.215, 24.219], [7.9, 10.057, 22.269], [0.985, 10.471, 25.802], [6.235, 7.807, 24.7], [6.233, 3.922, 26.16], [2.994, 10.224, 19.512], [9.612, 7.855, 22.691], [4.151, 9.867, 17.76], [4.486, 6.689, 24.402], [2.735, 9.177, 26.173], [8.449, 4.882, 17.743], [10.307, 0.598, 17.172], [6.568, 8.808, 14.818], [5.772, 9.034, 10.202], [4.646, 7.362, 16.697], [9.064, 9.892, 15.666], [5.522, 10.367, 13.608], [1.88, 10.959, 17.976], [4.531, 6.149, 18.973], [6.325, 0.732, 15.549], [2.717, 5.003, 21.332], [2.32, 8.262, 18.6], [6.714, 2.702, 17.91], [0.516, 4.654, 21.706], [1.107, 10.06, 20.505], [5.703, 2.771, 15.997], [3.046, 10.668, 16.362], [10.169, 4.505, 17.728], [7.7, 3.428, 20.013], [6.324, 4.304, 13.114], [2.781, 6.034, 15.392], [0.313, 5.06, 16.004], [4.384, 7.49, 14.47], [6.366, 4.743, 18.873], [10.202, 2.782, 17.225], [7.362, 9.785, 16.141], [3.744, 1.786, 16.16], [7.957, 11.05, 17.669], [4.613, 3.71, 14.106], [7.619, 1.641, 19.154], [0.767, 6.211, 13.694], [6.995, 8.66, 17.517], [1.407, 10.645, 15.619], [8.676, 2.41, 11.096], [3.893, 9.645, 15.039], [10.074, 9.228, 18.278], [4.842, 3.662, 20.348], [7.063, 3.551, 14.541], [0.601, 7.946, 18.934]]}, "run_times": ["melt and quench of 2 cells with the learned potential PET-MAD, 64 runs (183 atoms): 2,363 to 5,221 s each on 4 vCPUs (AMD EPYC, Intel Xeon).", "r²SCAN relaxation in VASP, 128 runs (183 atoms): 1,918 to 6,652 s each on 16 vCPUs (AMD EPYC, Intel Xeon).", "HSE06 single point in VASP, 4 runs (183 atoms): 1,917 to 3,871 s each on 16 vCPUs (AMD EPYC)."]}